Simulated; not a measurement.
{"formula": "CrFe2Zn", "space_group": "Cmmm", "property": "optical response and colour of a metal", "method": {"name": "r²SCAN", "program": "dft", "known_error": "In our tests on 21 metals, its reflectance near 633 nm missed the measured one by 4 percentage points in the median, but by 19 to 28 in copper, TiN and AuAl₂, and in an earlier test by 38 in VN."}, "notes": ["The spectrum is that of independent particles, without local fields or spin–orbit coupling. The free electrons' damping isn't calculated, but taken as 0.1 eV. The transitions between bands are smeared by 0.1 eV, and their lifetimes, which would smooth peaks and dips, are left out.", "A reflectance is a flat surface's at normal incidence, and the colour is that of its mirror reflection in daylight. They and ε are means over polarisations. The film is free-standing and has that mean ε, and the sunlight is AM1.5G. The sphere is far smaller than the wavelength, and a value for a range is a mean over photon energy.", "These are the figures of the magnetic order that is given, and can change much with that order. The plasma energy and colour can be far off if the moments are false.", "The lowest plasmon is taken as the first energy at which ε₁ rises through zero with an ε₂ under 2, or under 5 if that zero is sharp. The strongest peak of energy loss can lie far higher. Over 8 eV ε₁ often grazes zero, so the plasmon can be many eV wide, and another zero could have counted. Its energy hasn't been tested against measurement.", "The remaining notes are on the crystal's structure and ground state.", "r²SCAN puts the magnetic metals Cr, Fe and Co too low in energy beside many of their compounds, so one that has been made can seem unstable, most of all where that element is among its competing phases.", "r²SCAN can give a metal moments that are too large, or that the real one lacks, and can choose the wrong order."], "caution": "The crystal's structure or ground state is in some doubt; see the notes after the results.", "structure": {"cell": {"a": 2.941, "b": 3.964, "c": 8.218}, "sites": [["Cr", "2a", 0, 0, 0], ["Fe", "4l", 0, 0.5, 0.2438], ["Zn", "2d", 0, 0, 0.5]], "relaxed_in": "r²SCAN", "starting_structure": "a calculated one from the Alexandria database"}, "values": {"unscreened_plasma_energy_of_free_electrons_eV": 4.85, "least_unscreened_plasma_energy_over_polarisations_eV": 4.02, "polarisation_of_plasmon_and_onset": "along a", "lowest_plasmon_eV": 14.84, "interband_onset_eV": null, "reflectance_percent": {"450 nm": 56, "550 nm": 57, "633 nm": 55, "650 nm": 55}, "permittivity_at_633_nm": {"ε1": 2.5, "ε2": 24}, "interband_ε2": {"0.5 eV": 74, "0.75 eV": 55, "1 eV": 40, "1.25 eV": 34, "1.5 eV": 25, "2 eV": 24, "3 eV": 18, "5 eV": 8.1}, "colour_CIELAB": {"L*": 80, "a*": -1, "b*": 1, "C*": 2}, "sunlight_absorbed_by_an_opaque_piece_percent": 38, "daylight_through_a_10_nm_film_percent": 18, "width_of_hyperbolic_range_eV": 0.0, "absorption_of_a_small_sphere_in_water_um2_per_um3": {"400 to 700 nm": 12, "700 to 1350 nm": 4.8}, "mean_interband_ε2_from_800_to_2500_nm": 44}, "ground_state": {"method": "r²SCAN", "program": "dft", "energy_above_hull_meV_per_atom": 207, "magnetic_order": "ferrimagnetic", "kind_of_order_is_decided_in_this_method": false}, "notes_on_the_results": {"notes": ["The free electrons' plasma energy is 4.85 eV (5.2 along a, 5.2 along b and 4.0 along c). The plasmon is given for light polarised along a, where the crystal conducts best. That polarisation's ε₁ first rises through zero at 1.67 eV, but with an ε₂ of 19 that is too damped to count as a plasmon. The lowest zero that is sharp, or has little loss, is the plasmon at 14.84 eV.", "Up to 8 eV, the mean ε₂ of the transitions between bands has a local peak of 7.8 at 6.7 eV. For light polarised along a, the ε₂ of the transitions between bands is already over 1 at 0.3 eV, the lowest energy that is looked at, so no onset is given. A clear window, in which it stays under 1 just above the plasmon, is looked for only where the plasmon lies under 5 eV.", "At 633 nm, depending on the polarisation, it reflects 55% along a, 57% along b and 54% along c, a contrast of 3 points.", "The absorption of a small sphere of it in water has no strong, clear peak between 0.5 and 5 eV, but rises to 66 μm² per μm³ by 5 eV. The sphere's plasmon needs ε₁ near −3.5 and a small ε₂.", "From 2.10 eV to 2.44 eV, ε₁ is negative for one polarisation and positive for another, and that is the widest of several such stretches. But to count as hyperbolic it has to be larger in size than ε₂ in both, and no such range is 0.05 eV wide. Within that stretch it comes nearest at 2.28 eV, where ε is 1.8 + 23i along a, −2.4 + 25i along b and −0.90 + 24i along c.", "The remaining notes are on the crystal's structure and ground state.", "The magnetic order is undecided, since the lowest states are too close to rank with confidence."]}, "run_times": {"this_property": ["r²SCAN single point with independent-particle optics (4 atoms, 4,232 k-points, 2,116-point k-mesh for the optics, 65 bands, k·p interpolation between the k-points, spin-polarised): 72 s on 16 vCPUs (AMD EPYC)."]}}